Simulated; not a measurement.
{"formula": "BaNb4O11", "space_group": "P6_322", "property": "band gap under pressure", "method": {"name": "r²SCAN, from cells of slightly less and more volume with the shape and atoms relaxed, at 0 K", "program": "dft", "known_error": "In our tests of r²SCAN on nine mostly stiff crystals without moments, the gap's dE/d ln V was on average 1.0 eV from the measured one and its dE/dP 7 meV per GPa, though a soft crystal's error per GPa can be many times that."}, "notes": ["The remaining notes are on the crystal's structure and ground state.", "In a wide-gap oxide of Ti, V, Nb, Ta, Mo or W, the gap in r²SCAN is typically 0 to 15% below the measured edge of absorption, by our tests."], "caution": "Some of these results are doubtful; see the notes after them.", "structure": {"cell": {"a": 6.335, "c": 12.458}, "sites": [["Ba", "2c", "1/3", "2/3", 0.25], ["Nb", "2d", "1/3", "2/3", 0.75], ["Nb", "6g", 0.6474, 0, 0], ["O", "4f", "1/3", "2/3", 0.0329], ["O", "6g", 0.2405, 0, 0], ["O", "12i", 0.0716, 0.437, 0.6519]], "relaxed_in": "r²SCAN", "starting_structure": "a calculated one from the Materials Project"}, "values": {"gap_slope_with_pressure_meV_per_GPa": 21.0, "gap_slope_with_log_volume_eV": -3.6, "least_direct_gap_slope_with_log_volume_eV": -3.38, "hydrostatic_bulk_modulus_GPa": 171}, "ground_state": {"method": "r²SCAN", "program": "dft", "energy_above_hull_meV_per_atom": 22, "band_gap_eV": 3.18, "magnetic_order": "none"}, "notes_on_the_results": {"notes": ["With 2% less and more volume (steps of 0.02 in ln V), and the shape and atoms relaxed, the pressure changes by +3.53 and −3.32 GPa, which is a bulk modulus of 171 GPa. Each 1% of volume changes a by 0.41% and c by 0.19%.", "The r²SCAN gap changes by +74 meV when squeezed and by −70 meV when stretched, so dE/d ln V is −3.60 eV and dE/dP is 21.0 meV per GPa.", "The least direct gap changes by +70 meV when squeezed and by −66 meV when stretched, so its dE/d ln V is −3.38 eV and its dE/dP is 19.8 meV per GPa.", "Its elastic constants didn't settle whether the structure is mechanically stable, and these results are for it with its symmetry kept."]}, "run_times": {"this_property": ["r²SCAN relaxation in a fixed cell, 5 runs (32 atoms, 108 k-points): from 16 s (1 step) to 42 s (5 steps) on 16 vCPUs (AMD EPYC), summing to 2.5 min.", "r²SCAN single point with band energies, 3 runs (32 atoms, 32 k-points, bands at 38 k-points): 20 to 23 s each on 16 vCPUs (AMD EPYC), summing to 64 s.", "Together these used 58 vCPU-minutes."]}}